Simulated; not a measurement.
{"material": "amorphous SiO₂/largely crystalline HfO₂ with an oxide layer of 75% Nb and 25% Sn", "family": "dipole layers between amorphous silica and largely crystalline hafnia", "design": {"dopant": "Nb", "codopant": "Sn", "share": 25}, "added_cations_1e14_per_cm2": {"Nb": 5.44, "Sn": 1.81}, "method": "Learned potentials made this structure. NEP89 quenched the two films, and PET-MAD relaxed them, and then, with every mass set to 25 u, melted the middle of the stack at 5000 K, held it at 3200 K for 4.5 ps, cooled it to 1400 K in 9 ps and then to 100 K, and relaxed it. r²SCAN at 500 eV (PAW, Γ point, dipole correction) then relaxed it for up to 12 steps, towards 0.12 eV/Å. Atoms tagged 0 stayed where the potentials put them, and those tagged 2 moved as one body. The undoped stacks' and crystalline oxides' values were calculated beforehand in the DFT code, with the same PAW files. A threshold shift is the vacuum step of a blank, which is the same stack with a layer of HfO₂, less this stack's.", "check_against_measurements": "This method missed its check: for six elements, differences between mean shifts were 0.32 V off, where 0.25 was allowed and predicting no change gives 0.44. That supports a large change's direction, and not its size. The other quantities are unchecked. No measured shift was compared for Nb. No measured shift was compared for Sn.", "limits": "There is no silicon channel, gate metal or fixed charge, and the layer was put at the interface by hand. The potentials have no explicit long-range electrostatics. PET-MAD's energies favour large dipoles more than r²SCAN's do, so it probably exaggerates differences between layers. The slab's free faces can set its gap. The melt's height is fixed by an assumed volume for each oxide, which the added thickness mostly repeats.", "note": "This is one small glass. Its step scatters from glass to glass by 0.6 to 1.2 V, depending on the layer, so only the mean of many is a prediction. A state's shares are as the DFT code divides it among the atoms, and another division would give other shares.", "zero_of_the_shifts": "The blank only adds HfO₂ to HfO₂, which should shift nothing, yet its vacuum step lies 0.26 ± 0.05 V from that of the stack with no layer, for an unknown cause. So the zero of these shifts is unsure by about that much, and those from the blank were mostly more negative than the measured ones. This layer's mean shift is negative from the blank and positive from the stack with no layer, so the calculation doesn't show which way it moves a threshold.", "threshold_shift_of_all_cells_V": {"mean": -0.261, "standard_error": 0.077, "cells": 123, "mean_from_the_stack_with_no_layer": 0.012}, "r2SCAN": {"vacuum_step_hafnia_less_silica_eV": -1.105, "slab_gap_eV": 2.705, "highest_filled_state_shares": {"O": 0.95, "Si": 0.0, "Hf": 0.04, "Nb": 0.0, "Sn": 0.0}, "lowest_empty_state_shares": {"O": 0.47, "Si": 0.02, "Hf": 0.02, "Nb": 0.24, "Sn": 0.25}, "threshold_shift_V": 0.189, "largest_force_left_eV_per_angstrom": 0.436, "dopants": {"Nb": {"effective_coordination_number": 4.65, "oxygen_bond_angstrom": 1.927, "share_of_its_oxygens_on_Si": 0.26, "share_of_its_oxygens_on_Hf": 0.67}, "Sn": {"effective_coordination_number": 4.89, "oxygen_bond_angstrom": 2.047, "share_of_its_oxygens_on_Si": 0.44, "share_of_its_oxygens_on_Hf": 0.33}}, "Si_O_Si_bridges": 41, "oxygens_on_one_Si": 14, "O_O_bonds": 0}, "structure_from_the_learned_potentials": {"cell_angstrom": [10.5, 10.5, 30.0], "elements": "O O O O O O O O O O Si O O Si O Si O Si Si Si O O Si O Si Si O O O O O O O O O Si Si Si Si O O O O Si Si Si Si O O O O O O Si O Si Si Si O Si Si O O O Si O O O O O O O O O Hf O O Hf O O O O Hf Hf O Hf Hf O O O O O O O Hf Hf Hf O O O Hf O O O O Hf O O O O O Hf Hf O O O O Hf O O O Hf Hf O O Hf Hf O O O Hf O Hf O O Hf Hf O Hf O Hf O O O Nb O Nb O O Nb Sn Nb O Sn O O O O O O O O O Nb Nb O O O O O O", "tags": "111111010110011001101100110001111110100000001100101011010100010101000000212212122222111121121111122112211112221212222211212122112222211111212211111111111111111111111111111", "positions_angstrom": [[9.282, 8.58, 12.795], [4.112, 9.041, 11.691], [8.735, 9.766, 10.47], [0.738, 10.452, 10.778], [10.092, 5.78, 11.121], [1.943, 7.322, 11.242], [4.453, 9.65, 6.846], [8.251, 2.107, 12.63], [8.537, 1.467, 6.398], [8.188, 7.225, 10.577], [3.45, 7.561, 11.845], [7.376, 3.233, 5.084], [0.946, 4.693, 7.086], [7.524, 1.755, 14.081], [5.722, 0.394, 10.778], [6.876, 3.673, 9.008], [5.668, 2.308, 6.61], [6.532, 7.071, 15.89], [1.42, 3.228, 10.577], [7.638, 4.477, 6.126], [7.656, 4.676, 10.064], [6.988, 2.118, 9.436], [7.037, 1.801, 5.87], [3.736, 7.984, 8.905], [2.54, 6.127, 14.174], [10.074, 10.163, 9.665], [4.227, 7.091, 6.498], [0.634, 2.072, 6.678], [2.06, 8.692, 6.98], [0.273, 1.611, 13.273], [6.29, 2.728, 14.407], [4.474, 6.593, 10.964], [8.773, 1.833, 18.148], [10.397, 2.934, 11.113], [9.714, 4.08, 13.453], [10.15, 5.696, 7.11], [8.316, 8.569, 11.506], [1.544, 3.213, 7.416], [5.978, 0.838, 9.257], [6.539, 0.26, 5.493], [0.088, 8.867, 8.812], [5.784, 6.479, 8.475], [7.687, 3.846, 7.624], [4.573, 2.698, 7.735], [5.63, 9.372, 11.243], [5.007, 7.286, 9.602], [0.469, 8.68, 7.23], [9.09, 5.178, 5.985], [5.957, 8.532, 9.902], [5.279, 3.87, 8.65], [7.646, 6.801, 17.105], [10.352, 9.984, 6.454], [1.912, 4.731, 10.859], [9.726, 2.753, 12.618], [9.738, 0.863, 8.585], [1.118, 5.943, 11.594], [5.798, 6.813, 6.868], [8.842, 5.834, 10.081], [4.536, 1.378, 8.691], [9.944, 0.983, 6.984], [3.575, 8.362, 7.316], [6.847, 8.894, 12.16], [6.461, 5.6, 6.039], [2.656, 10.419, 13.419], [6.073, 9.755, 6.709], [5.523, 8.065, 16.651], [9.519, 5.755, 8.603], [6.605, 8.215, 6.557], [3.15, 3.108, 7.075], [6.627, 10.364, 8.125], [1.504, 2.949, 9.003], [10.481, 7.232, 6.713], [4.66, 1.308, 23.098], [7.258, 0.167, 14.033], [1.158, 8.029, 24.488], [1.155, 9.282, 22.905], [5.003, 9.246, 18.842], [6.407, 5.444, 23.387], [1.283, 10.252, 15.683], [1.16, 6.557, 23.1], [6.406, 4.069, 24.858], [8.154, 9.284, 22.905], [9.907, 5.446, 23.388], [4.66, 2.777, 24.489], [7.818, 9.532, 16.595], [1.209, 8.573, 16.673], [0.925, 3.943, 20.827], [8.238, 4.122, 16.418], [8.157, 6.56, 23.098], [8.803, 1.795, 15.194], [5.149, 5.74, 18.463], [1.161, 4.031, 22.908], [9.869, 5.131, 21.298], [2.743, 5.06, 21.283], [3.173, 0.318, 15.726], [2.573, 2.702, 18.323], [4.619, 3.579, 15.32], [2.909, 1.629, 24.915], [2.907, 4.07, 24.866], [10.457, 9.553, 18.132], [8.054, 3.969, 20.827], [9.903, 1.631, 24.915], [2.91, 6.881, 24.916], [6.648, 2.619, 20.97], [6.38, 10.474, 21.217], [1.429, 5.45, 17.254], [6.358, 5.264, 21.29], [6.407, 9.321, 24.863], [8.158, 1.312, 23.089], [4.658, 6.559, 23.096], [1.508, 2.034, 20.039], [9.905, 0.195, 23.388], [5.229, 1.519, 20.257], [6.406, 6.878, 24.914], [9.908, 6.88, 24.914], [4.664, 9.284, 22.903], [4.655, 4.032, 22.907], [2.907, 0.195, 23.388], [6.032, 1.1, 18.507], [3.011, 4.167, 16.954], [1.157, 1.307, 23.105], [4.126, 7.571, 18.101], [4.659, 8.028, 24.487], [10.335, 6.883, 17.519], [2.908, 9.322, 24.856], [8.158, 2.779, 24.484], [4.86, 8.961, 20.887], [9.124, 7.712, 19.792], [8.158, 4.036, 22.902], [6.412, 1.628, 24.912], [8.157, 8.029, 24.489], [9.906, 4.072, 24.859], [6.41, 0.192, 23.387], [1.272, 4.44, 18.947], [3.741, 0.18, 20.931], [4.573, 5.182, 20.415], [10.268, 1.134, 19.401], [4.119, 3.232, 19.701], [1.158, 2.78, 24.492], [6.64, 7.979, 21.108], [2.908, 5.442, 23.392], [9.903, 9.322, 24.86], [9.599, 10.439, 20.983], [5.273, 0.139, 15.953], [1.605, 0.768, 12.297], [2.428, 2.213, 11.388], [8.144, 9.004, 20.71], [0.668, 2.046, 17.566], [4.054, 7.234, 20.206], [6.142, 10.093, 17.423], [8.392, 9.148, 14.548], [9.03, 8.245, 17.836], [9.797, 8.406, 15.728], [9.447, 5.484, 14.878], [3.511, 4.884, 14.308], [2.228, 7.093, 18.113], [1.843, 6.693, 15.526], [7.715, 9.53, 18.949], [1.247, 5.812, 13.201], [0.202, 4.24, 16.129], [3.186, 8.949, 16.762], [3.409, 7.288, 13.42], [7.746, 4.639, 19.001], [6.706, 4.766, 17.49], [9.53, 2.669, 16.676], [9.666, 2.725, 20.509], [5.891, 5.579, 15.754], [3.259, 1.104, 17.558], [5.649, 3.345, 17.12], [3.452, 2.121, 14.937], [7.139, 7.61, 14.528]]}, "structure_after_r2SCAN": {"cell_angstrom": [10.5, 10.5, 30.0], "elements": "O O O O O O O O O O Si O O Si O Si O Si Si Si O O Si O Si Si O O O O O O O O O Si Si Si Si O O O O Si Si Si Si O O O O O O Si O Si Si Si O Si Si O O O Si O O O O O O O O O Hf O O Hf O O O O Hf Hf O Hf Hf O O O O O O O Hf Hf Hf O O O Hf O O O O Hf O O O O O Hf Hf O O O O Hf O O O Hf Hf O O Hf Hf O O O Hf O Hf O O Hf Hf O Hf O Hf O O O Nb O Nb O O Nb Sn Nb O Sn O O O O O O O O O Nb Nb O O O O O O", "tags": "111111010110011001101100110001111110100000001100101011010100010101000000212212122222111121121111122112211112221212222211212122112222211111212211111111111111111111111111111", "positions_angstrom": [[9.336, 8.365, 12.67], [4.22, 8.86, 11.922], [8.699, 9.734, 10.437], [0.622, 10.545, 10.829], [10.114, 5.782, 11.128], [1.98, 7.285, 11.42], [4.453, 9.65, 6.846], [8.485, 1.927, 12.761], [8.537, 1.467, 6.398], [8.168, 7.179, 10.482], [3.532, 7.383, 11.95], [7.376, 3.233, 5.084], [0.946, 4.693, 7.086], [7.718, 1.332, 14.089], [5.698, 0.321, 10.776], [6.876, 3.673, 9.008], [5.668, 2.308, 6.61], [6.562, 6.437, 15.804], [1.467, 3.241, 10.577], [7.638, 4.477, 6.126], [7.682, 4.634, 10.08], [6.977, 2.117, 9.459], [7.037, 1.801, 5.87], [3.736, 7.984, 8.905], [2.68, 5.564, 14.067], [10.047, 10.162, 9.656], [4.227, 7.091, 6.498], [0.634, 2.072, 6.678], [2.06, 8.692, 6.98], [0.482, 1.87, 13.476], [6.394, 2.184, 14.386], [4.471, 6.494, 10.931], [8.819, 1.205, 18.146], [10.483, 3.069, 11.303], [9.465, 4.217, 13.631], [10.15, 5.696, 7.11], [8.326, 8.492, 11.416], [1.544, 3.213, 7.416], [5.978, 0.838, 9.257], [6.539, 0.26, 5.493], [0.088, 8.867, 8.812], [5.784, 6.479, 8.475], [7.687, 3.846, 7.624], [4.573, 2.698, 7.735], [5.646, 9.303, 11.286], [4.982, 7.251, 9.597], [0.469, 8.68, 7.23], [9.09, 5.178, 5.985], [5.929, 8.486, 9.934], [5.279, 3.87, 8.65], [7.736, 6.168, 16.973], [10.352, 9.984, 6.454], [1.968, 4.769, 10.698], [9.816, 2.869, 12.815], [9.738, 0.863, 8.585], [1.156, 5.875, 11.57], [5.798, 6.813, 6.868], [8.861, 5.791, 10.075], [4.536, 1.378, 8.691], [9.944, 0.983, 6.984], [3.575, 8.362, 7.316], [6.896, 8.796, 12.159], [6.461, 5.6, 6.039], [2.531, 10.266, 13.313], [6.073, 9.755, 6.709], [5.593, 7.421, 16.619], [9.519, 5.755, 8.603], [6.605, 8.215, 6.557], [3.15, 3.108, 7.075], [6.627, 10.364, 8.125], [1.504, 2.949, 9.003], [10.481, 7.232, 6.713], [4.736, 0.561, 23.086], [7.528, -0.256, 14.092], [1.234, 7.282, 24.476], [1.231, 8.536, 22.893], [5.074, 8.567, 18.806], [6.482, 4.698, 23.375], [1.283, 9.456, 15.515], [1.236, 5.811, 23.088], [6.482, 3.323, 24.846], [8.23, 8.538, 22.893], [9.983, 4.7, 23.376], [4.735, 2.031, 24.477], [8.005, 8.807, 16.482], [1.281, 7.792, 16.484], [1.011, 3.241, 20.831], [8.402, 3.789, 16.341], [8.233, 5.814, 23.086], [8.933, 1.4, 15.265], [5.241, 5.104, 18.433], [1.236, 3.285, 22.896], [9.948, 4.414, 21.261], [2.817, 4.334, 21.252], [3.181, -0.343, 15.634], [2.676, 1.977, 18.314], [4.719, 2.987, 15.236], [2.985, 0.883, 24.903], [2.983, 3.324, 24.854], [10.491, 8.699, 17.943], [8.119, 3.283, 20.817], [9.979, 0.885, 24.903], [2.985, 6.135, 24.904], [6.795, 1.851, 20.921], [6.498, 9.703, 21.149], [1.662, 4.729, 17.263], [6.424, 4.522, 21.239], [6.483, 8.575, 24.851], [8.234, 0.566, 23.077], [4.734, 5.813, 23.084], [1.58, 1.322, 19.994], [9.981, -0.552, 23.376], [5.342, 0.815, 20.221], [6.482, 6.132, 24.903], [9.983, 6.134, 24.902], [4.739, 8.538, 22.891], [4.73, 3.286, 22.895], [2.983, -0.551, 23.376], [6.094, 0.385, 18.44], [3.19, 3.468, 16.954], [1.232, 0.561, 23.093], [4.161, 6.946, 18.056], [4.735, 7.282, 24.475], [10.327, 6.062, 17.274], [2.984, 8.576, 24.845], [8.233, 2.033, 24.472], [4.898, 8.241, 20.865], [9.177, 6.996, 19.783], [8.233, 3.29, 22.89], [6.488, 0.882, 24.9], [8.232, 7.283, 24.477], [9.982, 3.326, 24.847], [6.486, -0.554, 23.375], [1.382, 3.72, 18.922], [3.862, -0.516, 20.879], [4.626, 4.487, 20.401], [10.297, 0.496, 19.418], [4.243, 2.516, 19.653], [1.233, 2.034, 24.48], [6.694, 7.217, 21.077], [2.984, 4.696, 23.38], [9.978, 8.576, 24.848], [9.639, 9.713, 20.882], [5.302, -0.572, 15.919], [1.547, 0.822, 12.32], [2.46, 2.196, 11.362], [8.111, 8.34, 20.755], [0.718, 1.471, 17.496], [4.089, 6.537, 20.156], [6.246, 9.398, 17.343], [8.424, 8.518, 14.435], [9.07, 7.486, 17.972], [9.911, 7.219, 15.153], [9.613, 5.178, 15.375], [3.598, 4.276, 14.174], [2.25, 6.427, 18.085], [2.011, 5.982, 15.5], [7.753, 8.764, 18.893], [1.36, 5.411, 13.12], [0.348, 3.721, 16.081], [3.209, 8.256, 16.682], [3.556, 6.82, 13.466], [7.869, 3.88, 18.917], [6.737, 4.165, 17.489], [9.593, 2.173, 16.773], [9.741, 2.018, 20.513], [5.9, 4.965, 15.722], [3.194, 0.356, 17.486], [5.828, 2.695, 17.044], [3.575, 1.495, 15.004], [7.199, 6.937, 14.432]]}, "run_times": ["melt and quench of 2 cells with the learned potential PET-MAD, 64 runs (171 atoms): 3,361 to 6,929 s each on 4 vCPUs (AMD EPYC, Intel Xeon).", "r²SCAN relaxation, 128 runs (171 atoms): 155 to 892 s each on 16 vCPUs (AMD EPYC, Intel Xeon).", "HSE06 single point, 4 runs (171 atoms): 633 to 824 s each on 16 vCPUs (AMD EPYC, Intel Xeon)."]}